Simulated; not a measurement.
{"formula": "Cu2Au", "space_group": "I4/mmm", "property": "electric field gradients and quadrupole couplings", "method": {"name": "r²SCAN", "program": "dft", "known_error": "These runs use's own PAW data, which differ from the ground state's."}, "notes": ["The gradients are for atoms at rest. Vzz is the tensor's principal value of largest size. A coupling is the size of eQVzz/h, for the isotope's tabulated quadrupole moment Q (Stone, IAEA, INDC(NDS)-0833, 2021).", "Spin–orbit coupling is left out, which can move the gradients at and beside Au. In our tests it moved some heavy elements' by next to nothing, and Bi's in Bi₂Se₃ by over half."], "caution": "Some of these results are doubtful; see the notes after them.", "values": {"sites": {"Cu": {"Vzz_1e21_V_per_m2": -0.36, "asymmetry": 0.0, "isotope": "63Cu", "quadrupole_coupling_size_MHz": 1.91, "highest_NQR_line_MHz": 0.957}, "Au": {"Vzz_1e21_V_per_m2": -7.62, "asymmetry": 0.0, "Vzz_axis": "along c (towards a neighbouring Cu)", "isotope": "197Au", "quadrupole_coupling_size_MHz": 101, "highest_NQR_line_MHz": 50.4}}}, "structure": {"cell": {"a": 3.078, "c": 8.564}, "sites": [["Cu", "4e", 0, 0, 0.3217], ["Au", "2a", 0, 0, 0]], "relaxed_in": "r²SCAN", "starting_structure": "a calculated one from the Alexandria database"}, "ground_state": {"method": "r²SCAN", "program": "dft", "energy_above_hull_meV_per_atom": 25, "magnetic_order": "none"}, "notes_on_the_results": {"notes": ["By Löwdin's projections in the DFT code, Au's d orbitals hold 9.77 electrons, and dxy + dx²−y² − (dxz + dyz)/2 − dz² is +0.02, with z along the axis of Vzz. These counts move charge from anions to cations, so they compare only between sites with like neighbours, and to about 0.03 electron. A positive imbalance makes Vzz more positive, but uneven p orbitals, which aren't counted, often outweigh it.", "The gradient at Au is less sure than the known error says. Those of linear gold(I) were 11 to 38% too small, and those of square-planar gold(III) up to 1.9 mm/s off, most of all where the measured one is near zero.", "At Cu, a coarser mesh of k-points may change the gradient by up to a quarter, or by 0.04 × 10²¹ V/m² where it is small.", "The remaining notes are on the crystal's structure and ground state.", "Another structure of this formula, one from Alexandria in space group Cmcm, lies 18 meV per atom below the crystal."]}, "run_times": {"this_property": ["r²SCAN single point with electric field gradients (3 atoms, 25,600 k-points): 35 s on 4 vCPUs (Intel Xeon).", "r²SCAN single point with electric field gradients on a coarser k-mesh as a check (3 atoms, 9,600 k-points): 52 s on 4 vCPUs (Intel Xeon).", "r²SCAN single point (3 atoms, 5,400 k-points): 32 s on 4 vCPUs (Intel Xeon).", "Together these used 7.9 vCPU-minutes."]}}